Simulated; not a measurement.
{"formula": "PdSi", "space_group": "Pnma", "property": "Raman spectrum", "method": {"name": "harmonic modes at Γ, from force constants by perturbation theory in r²SCAN", "program": "The DFT code, with our own scripts for the modes and their symmetries", "known_error": "In our tests on 8 metals, half of 23 measured Raman lines were met within 2.1%, but three were 13 to 15% off."}, "notes": ["Only a few kinds of bond are examined in naming a mode's motion, so it may also stretch others.", "The lines' areas aren't calculated.", "The k-points can move a metal's low modes far: in our tests a denser mesh raised one by half in one metal, and made a large imaginary one real in another."], "caution": "Some of these results are doubtful; see the notes after them.", "values": {"lines_allowed_by_symmetry": 12, "strongest_line_cm-1": null, "strongest_line_percent_of_area": null, "strongest_line_efficiency_1e-9_per_cm_per_sr": null, "total_efficiency_1e-9_per_cm_per_sr": null, "lines": [{"frequency_cm-1": 116, "symmetry": "B1g", "kinetic_energy_and_motion": "Pd 86%"}, {"frequency_cm-1": 117, "symmetry": "Ag", "kinetic_energy_and_motion": "Pd 100%"}, {"frequency_cm-1": 121, "symmetry": "B3g", "kinetic_energy_and_motion": "Pd 93%"}, {"frequency_cm-1": 167, "symmetry": "Ag", "kinetic_energy_and_motion": "Pd 90%"}, {"frequency_cm-1": 178, "symmetry": "B2g", "kinetic_energy_and_motion": "Pd 98%"}, {"frequency_cm-1": 187, "symmetry": "B2g", "kinetic_energy_and_motion": "Pd 91%"}, {"frequency_cm-1": 262, "symmetry": "B1g", "kinetic_energy_and_motion": "Si 86%; stretches Pd–Si"}, {"frequency_cm-1": 266, "symmetry": "Ag", "kinetic_energy_and_motion": "Si 96%; stretches Pd–Si"}, {"frequency_cm-1": 273, "symmetry": "B3g", "kinetic_energy_and_motion": "Si 93%; stretches Pd–Si"}, {"frequency_cm-1": 287, "symmetry": "B2g", "kinetic_energy_and_motion": "Si 92%; stretches Pd–Si"}, {"frequency_cm-1": 319, "symmetry": "Ag", "kinetic_energy_and_motion": "Si 94%; stretches Pd–Si"}, {"frequency_cm-1": 380, "symmetry": "B2g", "kinetic_energy_and_motion": "Si 97%; stretches Pd–Si"}], "optical_modes_by_where_symmetry_allows_them": {"Raman": "4Ag + 2B1g + 4B2g + 2B3g", "infrared": "3B1u + B2u + 3B3u", "neither Raman nor infrared": "2Au"}}, "structure": {"cell": {"a": 5.582, "b": 3.451, "c": 6.132}, "sites": [["Pd", "4c", 0.0029, 0.25, 0.1912], ["Si", "4c", 0.1761, 0.25, 0.5723]], "relaxed_in": "r²SCAN", "starting_structure": "a measured one from the Crystallography Open Database"}, "ground_state": {"method": "r²SCAN", "program": "dft", "energy_above_hull_meV_per_atom": 2, "magnetic_order": "none"}, "notes_on_the_results": {"notes": ["In r²SCAN the crystal has no gap, so any laser would be in resonance.", "A separate calculation of its harmonic spectrum, by frozen waves, found no imaginary mode at its own wavevectors."]}, "run_times": {"this_property": ["r²SCAN DFPT Γ-point phonons with their ground state (8 atoms, 672 k-points): 5.5 min on 16 vCPUs (AMD EPYC)."]}}